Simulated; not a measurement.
{"material": "amorphous SiO₂/largely crystalline HfO₂ with an oxide layer of 75% Sn and 25% Na", "family": "dipole layers between amorphous silica and largely crystalline hafnia", "design": {"dopant": "Na", "codopant": "Sn", "share": 75}, "added_cations_1e14_per_cm2": {"Na": 1.81, "Sn": 5.44}, "method": "Learned potentials made this structure. NEP89 quenched the two films, and PET-MAD relaxed them, and then, with every mass set to 25 u, melted the middle of the stack at 5000 K, held it at 3200 K for 4.5 ps, cooled it to 1400 K in 9 ps and then to 100 K, and relaxed it. r²SCAN at 500 eV (PAW, Γ point, dipole correction) then relaxed it for up to 12 steps, towards 0.12 eV/Å. Atoms tagged 0 stayed where the potentials put them, and those tagged 2 moved as one body. The undoped stacks' and crystalline oxides' values were calculated beforehand in the DFT code, with the same PAW files. A threshold shift is the vacuum step of a blank, which is the same stack with a layer of HfO₂, less this stack's.", "check_against_measurements": "This method missed its check: for six elements, differences between mean shifts were 0.32 V off, where 0.25 was allowed and predicting no change gives 0.44. That supports a large change's direction, and not its size. The other quantities are unchecked. No measured shift was compared for Na. No measured shift was compared for Sn.", "limits": "There is no silicon channel, gate metal or fixed charge, and the layer was put at the interface by hand. The potentials have no explicit long-range electrostatics. PET-MAD's energies favour large dipoles more than r²SCAN's do, so it probably exaggerates differences between layers. The slab's free faces can set its gap. The melt's height is fixed by an assumed volume for each oxide, which the added thickness mostly repeats.", "note": "This is one small glass. Its step scatters from glass to glass by 0.6 to 1.2 V, depending on the layer, so only the mean of many is a prediction. A state's shares are as the DFT code divides it among the atoms, and another division would give other shares.", "zero_of_the_shifts": "The blank only adds HfO₂ to HfO₂, which should shift nothing, yet its vacuum step lies 0.26 ± 0.05 V from that of the stack with no layer, for an unknown cause. So the zero of these shifts is unsure by about that much, and those from the blank were mostly more negative than the measured ones.", "threshold_shift_of_all_cells_V": {"mean": -0.454, "standard_error": 0.077, "cells": 123, "mean_from_the_stack_with_no_layer": -0.196}, "r2SCAN": {"vacuum_step_hafnia_less_silica_eV": -2.372, "slab_gap_eV": 3.128, "highest_filled_state_shares": {"O": 0.96, "Si": 0.03, "Hf": 0.0, "Sn": 0.01, "Na": 0.0}, "lowest_empty_state_shares": {"O": 0.56, "Si": 0.02, "Hf": 0.12, "Sn": 0.3, "Na": 0.01}, "threshold_shift_V": 0.369, "largest_force_left_eV_per_angstrom": 0.07, "dopants": {"Na": {"effective_coordination_number": 5.08, "oxygen_bond_angstrom": 2.403, "share_of_its_oxygens_on_Si": 0.45, "share_of_its_oxygens_on_Hf": 0.55}, "Sn": {"effective_coordination_number": 5.4, "oxygen_bond_angstrom": 2.047, "share_of_its_oxygens_on_Si": 0.48, "share_of_its_oxygens_on_Hf": 0.52}}, "Si_O_Si_bridges": 41, "oxygens_on_one_Si": 14, "O_O_bonds": 0}, "structure_from_the_learned_potentials": {"cell_angstrom": [10.5, 10.5, 30.0], "elements": "O O Si O Si Si Si O O O O Si O O O O O O O Si O Si O Si O Si Si O O Si O Si O O O O O Si O O Si O Si Si O O Si O O O O Si Si O O O Si O Si O O O O O O O O Si O Si Si O Hf O O Hf O Hf O O Hf O Hf O O O O O Hf Hf O O Hf O O O O Hf O O Hf O O O O O O O Hf Hf O O O O Hf O Hf O Hf Hf O O Hf Hf Hf O O Hf O O Hf O Hf O O O O Hf O Hf O O O O Sn O O O O O O O Sn Sn O Sn Na Na O O Sn Sn O O O", "tags": "011100011011011010010101011011011011110001000101111110110001100010011101221111111222212112211211212112111122122121222221122211212222211122112121111111111111111111111", "positions_angstrom": [[1.367, 3.552, 9.453], [1.076, 5.789, 14.067], [6.762, 5.061, 9.961], [4.768, 1.0, 17.285], [2.68, 0.043, 7.658], [1.785, 3.06, 7.957], [7.221, 2.867, 6.342], [4.754, 8.574, 13.546], [8.921, 8.984, 11.306], [1.906, 1.447, 7.89], [6.462, 9.365, 11.897], [3.597, 7.887, 12.675], [5.672, 4.278, 9.045], [0.533, 9.86, 12.441], [3.837, 6.302, 12.632], [3.459, 10.0, 9.004], [2.476, 2.485, 11.598], [0.466, 3.497, 7.031], [2.461, 7.602, 8.983], [1.074, 0.743, 16.174], [6.526, 1.433, 5.94], [2.372, 5.086, 14.849], [8.234, 2.994, 7.694], [7.653, 9.957, 10.997], [9.153, 5.465, 6.964], [4.517, 5.216, 11.613], [8.022, 1.861, 13.052], [6.089, 9.77, 7.174], [7.897, 0.943, 11.697], [5.487, 9.931, 13.084], [8.081, 5.749, 9.282], [0.044, 8.84, 11.269], [5.059, 3.829, 12.226], [5.876, 3.805, 6.554], [1.557, 0.197, 14.724], [0.585, 7.363, 11.732], [5.751, 5.993, 10.85], [0.426, 5.933, 12.553], [10.291, 7.312, 8.277], [7.688, 7.738, 7.752], [4.943, 3.433, 7.865], [8.881, 1.115, 14.223], [8.811, 6.591, 8.085], [9.366, 3.856, 6.811], [3.839, 0.305, 6.51], [3.643, 8.443, 11.147], [5.399, 0.698, 6.907], [0.992, 4.734, 11.676], [9.322, 5.782, 12.534], [7.089, 5.209, 13.44], [6.921, 8.999, 18.892], [8.866, 1.968, 15.669], [8.212, 4.62, 12.435], [5.242, 8.067, 8.964], [7.566, 4.168, 11.026], [10.392, 1.821, 16.14], [3.756, 8.474, 9.536], [8.5, 3.417, 5.422], [6.584, 8.789, 8.342], [3.338, 4.835, 10.561], [2.142, 4.192, 16.248], [1.533, 9.385, 7.361], [3.312, 3.668, 7.655], [7.314, 9.8, 9.391], [4.599, 0.636, 12.515], [0.505, 9.265, 9.754], [5.182, 1.82, 8.097], [1.093, 9.355, 13.886], [8.889, 3.202, 12.831], [2.069, 3.862, 10.867], [1.046, 8.33, 8.54], [2.32, 8.363, 13.553], [8.451, 9.467, 23.044], [4.953, 0.402, 24.571], [4.885, 6.601, 20.731], [3.342, 7.529, 16.904], [1.462, 6.725, 20.262], [1.279, 10.321, 19.034], [8.413, 3.939, 20.901], [3.119, 9.24, 18.838], [8.486, 10.473, 19.418], [10.198, 5.334, 22.762], [1.446, 4.215, 23.048], [3.201, 0.079, 22.759], [3.199, 5.326, 22.753], [1.406, 9.229, 20.867], [10.201, 0.084, 22.751], [8.477, 1.447, 20.816], [10.235, 2.681, 20.368], [6.701, 6.802, 24.144], [1.449, 0.401, 24.572], [10.108, 1.074, 18.973], [3.183, 7.784, 20.384], [1.446, 2.843, 24.522], [4.669, 1.337, 20.204], [6.801, 0.977, 19.063], [4.946, 2.844, 24.526], [8.411, 5.136, 19.079], [3.198, 2.8, 22.566], [8.315, 8.773, 16.357], [6.689, 2.48, 20.445], [8.448, 5.654, 24.578], [1.695, 1.399, 20.201], [10.079, 8.947, 18.957], [1.454, 3.835, 20.931], [6.562, 6.423, 18.852], [10.199, 8.057, 22.565], [6.7, 8.056, 22.561], [6.673, 7.754, 20.509], [10.2, 6.804, 24.15], [4.95, 5.653, 24.567], [3.632, 6.457, 18.534], [10.201, 2.808, 22.564], [6.69, 3.906, 18.96], [3.201, 6.799, 24.14], [3.2, 8.052, 22.557], [10.201, 1.551, 24.146], [6.702, 0.083, 22.754], [6.701, 1.549, 24.149], [5.129, 10.278, 18.849], [8.568, 6.618, 20.489], [8.451, 0.401, 24.572], [1.45, 9.466, 23.043], [3.2, 1.549, 24.15], [10.288, 7.72, 20.546], [0.689, 9.92, 17.032], [8.449, 8.096, 24.517], [3.168, 2.69, 20.478], [4.949, 8.094, 24.515], [8.452, 2.843, 24.519], [4.949, 4.211, 23.047], [6.701, 5.33, 22.756], [8.45, 4.218, 23.049], [4.957, 3.88, 20.928], [6.46, 6.083, 16.077], [3.629, 3.64, 18.634], [1.452, 8.094, 24.516], [4.951, 9.465, 23.043], [5.027, 9.135, 20.763], [6.921, 7.622, 17.14], [1.452, 5.653, 24.573], [6.661, 2.367, 13.907], [6.695, 2.804, 22.568], [8.986, 6.587, 17.698], [3.868, 2.436, 12.998], [8.42, 9.166, 20.976], [3.35, 6.295, 15.418], [7.729, 1.212, 16.548], [10.478, 8.547, 14.736], [2.146, 1.347, 17.253], [1.391, 7.342, 17.162], [10.009, 3.991, 18.886], [10.139, 8.11, 16.744], [5.932, 1.288, 15.623], [5.506, 3.333, 16.253], [5.007, 5.113, 19.258], [8.372, 9.209, 14.096], [1.431, 5.155, 18.301], [3.03, 4.034, 13.873], [5.095, 8.599, 17.124], [3.526, 2.762, 16.699], [6.775, 4.386, 15.147], [8.506, 3.559, 15.681], [6.348, 10.255, 14.424], [3.99, 1.732, 14.928]]}, "structure_after_r2SCAN": {"cell_angstrom": [10.5, 10.5, 30.0], "elements": "O O Si O Si Si Si O O O O Si O O O O O O O Si O Si O Si O Si Si O O Si O Si O O O O O Si O O Si O Si Si O O Si O O O O Si Si O O O Si O Si O O O O O O O O Si O Si Si O Hf O O Hf O Hf O O Hf O Hf O O O O O Hf Hf O O Hf O O O O Hf O O Hf O O O O O O O Hf Hf O O O O Hf O Hf O Hf Hf O O Hf Hf Hf O O Hf O O Hf O Hf O O O O Hf O Hf O O O O Sn O O O O O O O Sn Sn O Sn Na Na O O Sn Sn O O O", "tags": "011100011011011010010101011011011011110001000101111110110001100010011101221111111222212112211211212112111122122121222221122211212222211122112121111111111111111111111", "positions_angstrom": [[1.367, 3.552, 9.453], [1.06, 5.688, 14.055], [6.785, 5.024, 9.956], [4.777, 0.768, 17.198], [2.68, 0.043, 7.658], [1.785, 3.06, 7.957], [7.221, 2.867, 6.342], [4.781, 8.477, 13.522], [8.942, 8.895, 11.288], [1.906, 1.447, 7.89], [6.504, 9.247, 11.869], [3.613, 7.81, 12.653], [5.672, 4.278, 9.045], [0.566, 9.783, 12.417], [3.817, 6.223, 12.605], [3.459, 10.0, 9.004], [2.534, 2.364, 11.49], [0.466, 3.497, 7.031], [2.461, 7.602, 8.983], [1.062, 0.574, 16.144], [6.526, 1.433, 5.94], [2.339, 4.902, 14.787], [8.234, 2.994, 7.694], [7.681, 9.879, 10.983], [9.153, 5.465, 6.964], [4.555, 5.14, 11.627], [8.083, 1.771, 13.03], [6.089, 9.77, 7.174], [7.932, 0.852, 11.69], [5.52, 9.821, 13.032], [8.081, 5.749, 9.282], [0.064, 8.774, 11.249], [5.088, 3.777, 12.314], [5.876, 3.805, 6.554], [1.556, 0.087, 14.685], [0.622, 7.298, 11.699], [5.796, 5.929, 10.896], [0.462, 5.86, 12.518], [10.291, 7.312, 8.277], [7.688, 7.738, 7.752], [4.943, 3.433, 7.865], [8.932, 1.024, 14.2], [8.811, 6.591, 8.085], [9.366, 3.856, 6.811], [3.839, 0.305, 6.51], [3.647, 8.414, 11.146], [5.399, 0.698, 6.907], [1.07, 4.659, 11.683], [9.364, 5.699, 12.442], [7.175, 5.108, 13.414], [6.946, 8.713, 18.79], [8.88, 1.834, 15.668], [8.265, 4.529, 12.375], [5.242, 8.067, 8.964], [7.598, 4.081, 10.976], [10.396, 1.665, 16.158], [3.756, 8.474, 9.536], [8.5, 3.417, 5.422], [6.584, 8.789, 8.342], [3.411, 4.727, 10.554], [2.134, 3.986, 16.175], [1.533, 9.385, 7.361], [3.312, 3.668, 7.655], [7.314, 9.8, 9.391], [4.659, 0.536, 12.447], [0.505, 9.265, 9.754], [5.182, 1.82, 8.097], [1.105, 9.244, 13.851], [8.937, 3.114, 12.791], [2.12, 3.785, 10.847], [1.046, 8.33, 8.54], [2.348, 8.262, 13.56], [8.466, 9.132, 22.92], [4.968, 0.068, 24.447], [4.905, 6.29, 20.623], [3.358, 7.311, 16.811], [1.48, 6.429, 20.129], [1.305, 10.035, 18.945], [8.414, 3.631, 20.76], [3.128, 8.955, 18.721], [8.499, 10.187, 19.315], [10.213, 5.0, 22.638], [1.461, 3.881, 22.924], [3.216, -0.256, 22.635], [3.214, 4.992, 22.629], [1.413, 8.919, 20.753], [10.216, -0.251, 22.627], [8.49, 1.145, 20.711], [10.253, 2.388, 20.246], [6.716, 6.468, 24.02], [1.464, 0.066, 24.448], [10.128, 0.783, 18.889], [3.207, 7.48, 20.262], [1.461, 2.508, 24.398], [4.656, 1.042, 20.077], [6.808, 0.685, 18.973], [4.961, 2.51, 24.402], [8.432, 4.839, 18.905], [3.213, 2.466, 22.442], [8.323, 8.548, 16.269], [6.716, 2.197, 20.32], [8.463, 5.32, 24.454], [1.711, 1.102, 20.114], [10.097, 8.653, 18.835], [1.464, 3.539, 20.815], [6.573, 6.144, 18.728], [10.214, 7.723, 22.441], [6.715, 7.721, 22.437], [6.7, 7.452, 20.386], [10.215, 6.47, 24.026], [4.965, 5.318, 24.443], [3.668, 6.205, 18.421], [10.216, 2.473, 22.44], [6.704, 3.623, 18.828], [3.216, 6.465, 24.017], [3.215, 7.717, 22.433], [10.216, 1.216, 24.022], [6.717, -0.251, 22.63], [6.716, 1.214, 24.025], [5.141, 9.995, 18.718], [8.597, 6.307, 20.333], [8.466, 0.066, 24.448], [1.465, 9.131, 22.919], [3.215, 1.215, 24.026], [10.305, 7.416, 20.416], [0.687, 9.716, 16.95], [8.464, 7.762, 24.394], [3.181, 2.398, 20.355], [4.964, 7.76, 24.391], [8.467, 2.508, 24.396], [4.964, 3.877, 22.923], [6.716, 4.996, 22.632], [8.465, 3.883, 22.926], [4.979, 3.584, 20.806], [6.408, 5.861, 15.997], [3.634, 3.393, 18.535], [1.467, 7.76, 24.392], [4.966, 9.131, 22.919], [5.041, 8.826, 20.639], [6.925, 7.392, 17.033], [1.467, 5.319, 24.449], [6.716, 2.263, 13.884], [6.71, 2.47, 22.445], [8.997, 6.327, 17.556], [3.883, 2.311, 12.925], [8.443, 8.849, 20.858], [3.373, 6.062, 15.347], [7.743, 1.038, 16.504], [10.483, 8.411, 14.661], [2.164, 1.142, 17.207], [1.409, 7.137, 17.057], [10.035, 3.706, 18.768], [10.149, 7.889, 16.644], [5.948, 1.137, 15.577], [5.492, 3.16, 16.192], [5.029, 4.83, 19.133], [8.4, 9.102, 14.026], [1.429, 4.912, 18.193], [2.909, 3.84, 13.77], [5.111, 8.387, 17.032], [3.518, 2.559, 16.601], [6.777, 4.188, 15.052], [8.499, 3.419, 15.717], [6.393, 10.145, 14.363], [4.005, 1.571, 14.843]]}, "run_times": ["melt and quench of 2 cells with the learned potential PET-MAD, 64 runs (165 atoms): 2,116 to 9,102 s each on 4 vCPUs (AMD EPYC, Intel Xeon).", "r²SCAN relaxation, 128 runs (165 atoms): 138 to 1,027 s each on 16 vCPUs (AMD EPYC, Intel Xeon).", "HSE06 single point, 4 runs (165 atoms): 750 to 912 s each on 16 vCPUs (Intel Xeon)."]}